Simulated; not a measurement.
{"formula": "Rb2TlMo3F12", "space_group": "C2/m", "property": "refractive index and optical absorption", "method": {"name": "r²SCAN+U by independent particles, moved to HSE06's gap, without excitons, local fields, phonons or spin–orbit coupling", "program": "dft", "known_error": "We have no test on magnets, and in our tests on 54 other crystals with direct gaps over 1.2 eV, it missed the refractive index measured below the gap by 3% on average."}, "notes": ["In a magnet one shift for all transitions is crude, and those within an ion's own shell, which colour many such crystals, are missing. With Tl, spin–orbit coupling could lower the edge by anything from almost nothing to about 1.2 eV, and no value from this spectrum is corrected for that. If p, d or f levels of Tl form a band edge, spin–orbit coupling mixes them, which can brighten a weak or forbidden transition, though not one that parity forbids, and can shrink the spread between polarisations.", "Spin–orbit coupling, which is left out, may change the gap and this spectrum.", "The onsets share the error of HSE06's gap. In our one test on a magnet of a 4d or 5d metal HSE06's gap was about 2 eV wider than the measured one, and in 44 magnetic insulators of 3d metals it missed by 0.7 eV on average.", "The remaining notes are on the crystal's structure and ground state.", "The gap in r²SCAN+U may be too narrow, but a U on Mo or W can also open a gap in a crystal that is really a metal.", "r²SCAN+U can choose the wrong magnetic order, or give one to a crystal that really has none."], "caution": "The crystal's structure or ground state is in some doubt; see the notes after the results.", "structure": {"cell": {"a": 13.451, "b": 7.754, "c": 7.516, "beta": 120.04}, "sites": [["Rb", "4i", 0.3387, 0, 0.0933], ["Tl", "2a", 0, 0, 0], ["Mo", "2c", 0, 0, 0.5], ["Mo", "4f", 0.25, 0.25, 0.5], ["F", "4i", 0.1235, 0, 0.7977], ["F", "4i", 0.3126, 0, 0.5763], ["F", "8j", 0.0822, 0.1897, 0.424], ["F", "8j", 0.2011, 0.2141, 0.1987]], "relaxed_in": "r²SCAN+U (U = 2.7 eV on Mo)", "starting_structure": "a calculated one from the Alexandria database"}, "values": {"refractive_index_at_long_wavelengths": 1.58, "electronic_permittivity": 2.49, "refractive_index_at_589_nm": 1.6, "refractive_index_at_589_nm_by_polarisation": {"along b": 1.59, "along a": 1.59, "perpendicular to the ab plane": 1.62}, "birefringence_at_long_wavelengths": 0.034, "birefringence_at_589_nm": 0.034, "abbe_number": 37, "onset_of_direct_absorption_at_1_per_μm_eV": 4.21, "onset_above_band_gap_eV": 0.8, "onset_of_direct_absorption_at_10_per_μm_eV": 5.78, "direct_absorption_at_589_nm_per_μm": 0, "efficiency_of_an_ideal_solar_cell_0.5_μm_thick_by_direct_absorption_percent": 0.0}, "ground_state": {"method": "r²SCAN+U", "program": "dft", "energy_above_hull_meV_per_atom": 16, "magnetic_order": "ferrimagnetic"}, "notes_on_the_results": {"notes": ["Every transition is moved down by 0.16 eV, which makes the least direct gap 3.57 eV, as in HSE06. The band gap in HSE06 is 3.41 eV, and without a phonon or the flip of a spin nothing is absorbed between the two.", "The transition across r²SCAN+U's least direct gap, at Γ, is forbidden or nearly so: its Kane energy 2|p|²/m is under 0.01 eV. No transition at that point up to 3.0 eV higher has a mean Kane energy of 1 eV.", "Direct absorption that is under 1 per μm, but can still matter in a thick piece, begins at the least direct gap of 3.57 eV.", "Some polarisation reaches 1 per μm at 4.17 eV, and at 4.54 eV all of them do, a spread of 0.36 eV. The first polarisation lies along b and the last at 21° from c, 90° apart.", "Up to 11 eV, the mean ε₂, smoothed by 0.1 eV, has peaks of 1.1 at 5.9 eV and 2.6 at 9.4 eV.", "The remaining notes are on the crystal's structure and ground state.", "The crystal's relaxation began in space group R-3m with 18 atoms in the primitive cell, and didn't keep that symmetry.", "In rougher runs, whose k-points may differ, another magnetic order lies only 0.2 meV per Mo above the one that is given, and has a gap in r²SCAN+U that is about 0.3 eV wider."]}, "run_times": {"this_property": ["HSE06 single point with band energies (18 atoms, 16 k-points, bands at 4 k-points, spin-polarised): 21 s on 16 vCPUs (AMD EPYC).", "PBEsol+U single point (18 atoms, 8 k-points, spin-polarised): 11 s on 4 vCPUs (Intel Xeon).", "HSE06 single point (18 atoms, 16 k-points, spin-polarised): 22 s on 16 vCPUs (Intel Xeon).", "r²SCAN+U single point with independent-particle optics (18 atoms, 128 k-points, 162 bands, k·p interpolation between the k-points, spin-polarised): 58 s on 16 vCPUs (Intel Xeon).", "r²SCAN+U single point with independent-particle optics (18 atoms, 128 k-points, 1 k-point for the optics, 51 empty bands, spin-polarised): 57 s on 16 vCPUs (Intel Xeon).", "Together these used 43 vCPU-minutes."]}}